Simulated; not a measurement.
{"formula": "Ti2FeGa", "space_group": "P4/mmm", "property": "plasma frequency and Fermi velocity", "method": {"name": "r²SCAN", "program": "The DFT code and BoltzTraP2 26.3.1", "known_error": "In our tests on 28 metals, its plasma frequencies missed the measured ones by 13% in the median and were mostly too high, most of all in the magnets Fe and FeSn, at 1.7 and 2.6 times the measured."}, "notes": ["BoltzTraP2 interpolated the bands from 432 irreducible k-points. The sums over the Fermi surface are at 300 K, without spin–orbit coupling. The plasma frequency is Drude's, unscreened. All electrons are taken to have one mean free path λ, which isn't calculated. Correlations that make electrons heavier are left out.", "These are the figures of the magnetic order that is given, and can change much with that order.", "The remaining notes are on the crystal's structure and ground state.", "r²SCAN puts the magnetic metals Cr, Fe and Co too low in energy beside many of their compounds, so one that has been made can seem unstable, most of all where that element is among its competing phases.", "r²SCAN can give a metal moments that are too large, or that the real one lacks, and can choose the wrong order."], "structure": {"cell": {"a": 3.1, "c": 6.088}, "sites": [["Ti", "2g", 0, 0, 0.2306], ["Fe", "1c", 0.5, 0.5, 0], ["Ga", "1d", 0.5, 0.5, 0.5]], "relaxed_in": "r²SCAN", "starting_structure": "a calculated one from the Alexandria database"}, "values": {"plasma_frequency_eV": 2.94, "rms_fermi_velocity_1e5_m_per_s": 3.31, "resistivity_times_mean_free_path_1e-16_ohm_m2": 20.1, "lowest_plasma_frequency_eV": 1.88, "highest_plasma_frequency_eV": 3.35, "resistivity_times_mean_free_path_along_best_axis_1e-16_ohm_m2": 15.7, "resistivity_times_mean_free_path_along_worst_axis_1e-16_ohm_m2": 46.7}, "ground_state": {"method": "r²SCAN", "program": "dft", "energy_above_hull_meV_per_atom": 31, "magnetic_order": "antiferromagnetic"}, "notes_on_the_results": {"notes": ["The plasma frequency is 3.35 eV in the ab plane and 1.88 along c, with a root mean square of 2.94. On their own k-mesh, these sums have 0.44 states per eV and atom at the Fermi level.", "The resistivity times λ is 15.7 × 10⁻¹⁶ Ω m² in the ab plane and 46.7 along c, with a harmonic mean of 20.1."]}, "run_times": {"this_property": ["r²SCAN single point with band energies, 5 runs (8 atoms, 1,800 k-points, spin-polarised): from 17 s (bands at 84 k-points) to 22 s (bands at 320 k-points) on 16 vCPUs (AMD EPYC), summing to 1.7 min.", "BoltzTraP2, band interpolation and Boltzmann transport, 3 runs (8 atoms, 16 bands): from 5 s (84 irreducible k-points) to 7 s (432 irreducible k-points) on 4 vCPUs (AMD EPYC), summing to 17 s.", "Together these used 28 vCPU-minutes."]}}